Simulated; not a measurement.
{"formula": "C6H4O2NCl", "space_group": "P-1", "property": "effective masses", "method": {"name": "r²SCAN+rVV10 without spin–orbit coupling or phonons, as the bare bands' conductivity masses, averaged over each edge's carriers at 300 K", "program": "The DFT code and BoltzTraP2 26.3.1"}, "notes": ["A carrier's mass is the harmonic mean over directions.", "The distance to the next band is the least at one k-point, among the states within 0.1 eV of the edge.", "Coordinates of k are in the reciprocal axes of the conventional cell.", "The remaining notes are on the crystal's structure and ground state.", "In a crystal of molecules, the gap in r²SCAN+rVV10 was typically 35 to 45% narrower than by G₀W₀ in our tests."], "caution": "Some of these results are doubtful; see the notes after them.", "values": {"electron_mass_mₑ": 2.9, "electron_masses_by_direction_mₑ": {"at 16° from [10−1]": 1.5, "at 24° from [1−11]": 3.6, "at 15° from b": 12}, "electron_density_of_states_mass_mₑ": 4.1, "effective_density_of_conduction_states_at_300_K_per_cm3": 2.1e+20, "conduction_bottom_at": "zone-boundary point k = (0, 0, 0.5)", "distance_to_the_next_conduction_band_eV": 0.28, "hole_mass_mₑ": 10, "hole_masses_by_direction_mₑ": {"at 21° from the normal to the ac plane": 6.2, "at 10° from [011]": 10, "at 22° from [10−1]": 39}, "hole_density_of_states_mass_mₑ": 11, "effective_density_of_valence_states_at_300_K_per_cm3": 9.1e+20, "valence_top_at": "near k = (0.47, 0.1, −0.28)", "distance_to_the_next_valence_band_eV": 0.01}, "structure": {"cell": {"a": 6.974, "b": 7.185, "c": 7.446, "alpha": 63.57, "beta": 69.61, "gamma": 65.04}, "sites": [["C", "2i", 0.2042, 0.2732, 0.3389], ["C", "2i", 0.2064, 0.2335, 0.5379], ["C", "2i", 0.2412, 0.0211, 0.6825], ["C", "2i", 0.2438, 0.9835, 0.897], ["C", "2i", 0.2697, 0.9069, 0.4128], ["C", "2i", 0.2726, 0.8548, 0.616], ["H", "2i", 0.1805, 0.4365, 0.2236], ["H", "2i", 0.1849, 0.366, 0.5831], ["H", "2i", 0.2518, 0.1315, 0.0587], ["H", "2i", 0.2963, 0.7809, 0.356], ["O", "2i", 0.2258, 0.818, 0.042], ["O", "2i", 0.2659, 0.1508, 0.9075], ["N", "2i", 0.2363, 0.1105, 0.2788], ["Cl", "2i", 0.3228, 0.5825, 0.7662]], "relaxed_in": "r²SCAN+rVV10", "starting_structure": "a measured one from the Crystallography Open Database"}, "ground_state": {"method": "r²SCAN+rVV10", "program": "dft", "energy_above_hull_meV_per_atom": 287, "magnetic_order": "none"}, "notes_on_the_results": {"notes": ["HSE06 puts the valence top at zone-boundary point k = (0.5, 0, 0.5), so the holes' masses may differ from these.", "The remaining notes are on the crystal's structure and ground state.", "Another structure of this formula, a measured one (COD 2205754) in space group Pna2_1, made of separate C₆H₄O₂NCl molecules whose atoms are bonded differently, lies 8 meV per atom below the crystal."], "on_the_method": {"known_error": "We have no test on crystals of molecules or on bands as narrow as its holes', whose masses depend strongly on the functional, and whose real carriers often hop as small polarons."}}, "run_times": {"this_property": ["r²SCAN+rVV10 single point with band energies, 6 runs (28 atoms, 36 k-points): from 8 s (bands at 1 k-point) to 27 s (bands at 320 k-points) on 16 vCPUs, summing to 85 s.", "BoltzTraP2, band interpolation and Boltzmann transport (28 atoms, 6 bands, 472 irreducible k-points): 7 s on 4 vCPUs (Intel Xeon).", "Together these used 23 vCPU-minutes."]}}